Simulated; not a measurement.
{"formula": "La2InO2", "space_group": "I4/mmm", "property": "effective masses", "method": {"name": "r²SCAN without spin–orbit coupling or phonons, as the bare bands' conductivity masses, averaged over each edge's carriers at 300 K", "program": "The DFT code and BoltzTraP2 26.3.1", "known_error": "We have no test on magnets, whose masses depend strongly on the functional."}, "notes": ["A carrier's mass is the harmonic mean over directions.", "The distance to the next band is the least at one k-point, among the states within 0.1 eV of the edge.", "The masses are averaged over magnetic domains.", "Spin–orbit coupling on its heavy atoms can change the masses markedly.", "The moments are held in their order, which a real crystal may have lost at 300 K. Another order, even of nearly the same energy, can halve or double a heavy mass.", "The remaining notes are on the crystal's structure and ground state.", "r²SCAN can choose the wrong magnetic order, or give one to a crystal that really has none."], "caution": "The crystal's structure or ground state is in some doubt; see the notes after the results.", "values": {"electron_mass_mₑ": 1.3, "electron_masses_by_direction_mₑ": {"in the ab plane": 1.5, "along c": 1.0}, "electron_density_of_states_mass_mₑ": 1.9, "effective_density_of_conduction_states_at_300_K_per_cm3": 6.6e+19, "distance_to_the_next_conduction_band_of_its_spin_eV": 0.15, "hole_mass_mₑ": 0.24, "hole_masses_by_direction_mₑ": {"in the ab plane": 0.16, "along c": 2.3}, "hole_density_of_states_mass_mₑ": 0.69, "effective_density_of_valence_states_at_300_K_per_cm3": 1.5e+19, "distance_to_the_next_valence_band_of_its_spin_eV": 0.28}, "structure": {"cell": {"a": 4.119, "c": 14.016}, "sites": [["La", "4e", 0, 0, 0.3352], ["In", "2a", 0, 0, 0], ["O", "4d", 0, 0.5, 0.25]], "relaxed_in": "r²SCAN", "starting_structure": "a calculated one from the Alexandria database"}, "ground_state": {"method": "r²SCAN", "program": "dft", "energy_above_hull_meV_per_atom": 20, "magnetic_order": "antiferromagnetic"}, "notes_on_the_results": {"notes": ["The magnetic cell is twice as large as the crystal's primitive cell. That folds the bands, so the next band can be the same one, brought from another wavevector.", "The remaining notes are on the crystal's structure and ground state.", "In r²SCAN, a gap as narrow as this crystal's is often half the real one, or less."]}, "run_times": {"this_property": ["r²SCAN single point with band energies, 6 runs (10 atoms, 160 k-points, spin-polarised): from 13 s (bands at 42 k-points) to 72 s (bands at 237 k-points) on 16 vCPUs, summing to 3.5 min.", "r²SCAN single point with band energies (10 atoms, 160 k-points, bands at 1 k-point, spin-polarised): 15 s on 4 vCPUs (AMD EPYC).", "BoltzTraP2, band interpolation and Boltzmann transport (10 atoms, 10 bands, 766 irreducible k-points): 24 s on 4 vCPUs (AMD EPYC).", "Together these used 59 vCPU-minutes."]}}